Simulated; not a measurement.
{"formula": "Mg2Ni3Al", "space_group": "R-3m", "property": "orbital make-up of the electronic states", "method": {"name": "r²SCAN, with Löwdin's projections of the states", "program": "our DFT code", "known_error": "In our tests on 61 crystals, our DFT code and VASP agreed within 0.05 eV on a centre and 1 point on a share nine times in ten, but another choice of orbitals often changes a share by 10 to 60% of itself, and typically moves a centre by 0.1 eV, or by 0.3 for an early metal's d and 0.7 for a metal's p."}, "notes": ["Our DFT code projects the states on free atoms' orbitals, made orthogonal by Löwdin's method, and our own script averages over energy, so counts and shares are approximate.", "A shell's centre is the mean energy of the middle 80% of its filled states, over all its element's atoms, and its marks are the means around their 10% and 90% points. Its count includes its share of the bonds, so a formally empty shell has one too.", "Energies are from the Fermi level, and states are counted down to −12 eV, or −17 for Al 3p. A shell may have gaps between its marks, so its centre is a mean and needn't be a level. Weight in a distant band can pull a mark far out, and the centre too.", "Densities of states are of both spins, and are converged to about 5%, except beside narrow peaks and in dips. Those at the Fermi level are averaged over about 0.1 eV, so beside a steep edge they take in its tail.", "The rest of the states lies in shells that aren't named, such as most elements' outer s, or in no orbital, as between the atoms. Most metals' empty p shells aren't projected on, so their neighbours' counts and shares take in part of that weight."], "caution": "The crystal's structure or ground state is in some doubt; see the notes after the results.", "values": {"filled_shells": {"Ni 3d": {"electrons_per_atom": 9.0, "centre_eV": -1.76, "lower_mark_eV": -3.2, "upper_mark_eV": -0.7}, "Al 3p": {"electrons_per_atom": 2.8, "centre_eV": -3.65, "lower_mark_eV": -5.8, "upper_mark_eV": -1.0}}, "states_at_the_fermi_level_per_eV_per_atom": 0.35, "mean_states_per_eV_per_atom_in_ranges_from_the_fermi_level": {"−1.5 to 0 eV": 1.38, "−0.3 to 0 eV": 0.56, "0 to 0.3 eV": 0.36, "0 to 1.5 eV": 0.37}, "shares_at_the_fermi_level_percent": {"Ni 3d": 56, "Al 3p": 12, "the rest": 32}, "states_at_the_fermi_level_per_eV_per_atom_of_its_element": {"Ni 3d": 0.39, "Al 3p": 0.24}}, "structure": {"cell": {"a": 4.979, "c": 11.367}, "sites": [["Mg", "6c", 0, 0, 0.3768], ["Ni", "9d", 0.5, 0, 0.5], ["Al", "3a", 0, 0, 0]], "relaxed_in": "r²SCAN", "starting_structure": "a calculated one from the Alexandria database"}, "ground_state": {"method": "r²SCAN", "program": "our DFT code", "energy_above_hull_meV_per_atom": 6, "magnetic_order": "none"}, "notes_on_the_results": {"notes": ["Within 1.5 eV of the Fermi level the density of states, per eV and atom and averaged over about 0.1 eV, is highest (2.31) at −0.90 eV. It stays above half of that from −2.63 to −0.58 eV, which reaches beyond those 1.5 eV. Within 1.5 eV of the Fermi level it is lowest (0.19) at the upper end of that range.", "The remaining notes are on the crystal's structure and ground state.", "The crystal lies 6 meV per atom above another structure of this formula, one from OQMD in space group P6_3/mmc."]}, "run_times": {"this_property": ["Our DFT code, r²SCAN single point with density of states (6 atoms, 9×9×9 k-mesh, 16×16×16 k-mesh for the density of states): 11 s on 16 vCPUs (AMD EPYC)."]}}